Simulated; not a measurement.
{"material": "amorphous SrTiO₃", "defect": "Nb in place of Ti", "method": "These results are calculated by density functional theory, in the hybrid HSE06 unless a key names another functional. The film is modelled by 6 periodic cells, with no surface, which were chosen from 8 for a low energy and a wide gap. First the learned potential PET-MAD-S 1.6 quenched them from the melt at about 60 K/ps, with springs to keep hot anions from pairing. r²SCAN then aged each by keeping whichever of over 100 local disturbances lowered it, and r²SCAN+rVV10 relaxed it to zero stress. Plain r²SCAN then relaxed its atoms once more. Each site is a random Ti atom of a cell. The film only relaxes about the defect, and isn't melted or annealed with it, so an impurity that was there during growth may be bonded otherwise. Our plane-wave PAW DFT code relaxed each charge at fixed volume and spin, first in r²SCAN (500 eV) from distorted starts and from the neighbouring charges' structures, and then in HSE06 (450 eV) from the best of those, at Γ. Spin–orbit coupling and zero-point motion are left out. Charged cells have Kumagai and Oba's correction, and vertical levels that of Gake et al., both in our own code, with the film's dielectric constants from perturbation theory in r²SCAN, at Γ in one to three of its cells.", "known_error": "In our tests, mostly on vacancies, H and main-group guests in oxides and nitrides, a site's thermodynamic level in HSE06 moved by 0.05 eV in VASP at the same structures (root mean square), by 0.2 in a cell four times as large, and by 0.2 with 60% more starts, which moved a mean of six sites by 0.1. Most hardly moved, and a few by 1 eV or more. Those starts moved HSE06's vertical levels by 0.4 eV, and formation energies in both HSE06 and r²SCAN by 0.2, apart from two sites in Si₃N₄. Where we compared them, HSE06's gaps of such cells lay from about 1.5 eV under measured ones (SiO₂ and AlN) to about 1 over (Nb₂O₅), so whether a level near an edge is in a real film's gap isn't settled.", "check_against_measurements": "In HSE06, eleven vertical levels in amorphous oxides were 0.9 eV from measured absorption, photoemission and detrapping energies (root mean square), which misses our bar of 0.6, though an absorption also has the attraction that these leave out. The error in a change was 1.2 eV, against 2.1 for predicting none. HSE06's thermodynamic levels in two silicate glasses failed against redox potentials in melts: under 80% of pairs were in order, and changes were worse than predicting none. A melt compensates each charge and these cells don't, and the errors follow the defect's charge, by about 1 eV for each unit.", "definitions": "A level is the Fermi level at which two relaxed charges are equal in energy, whatever barrier lies between them. A vertical level keeps the atoms of its first charge, and has no attraction between electron and hole. Each method's edges are its own highest filled and lowest empty levels of the same cell with nothing added. They can be tail states, and they and the film's own traps can lie on the miscoordinated atoms that a fast quench leaves. U is the level at which a charge gains an electron less that at which it loses one. It is given only at sites where every carrier is on or beside the defect, and the spin on the Nb changes in both steps with no bond between anions made or broken, so its mean needn't be the difference of the mean levels. A carrier counts as spread if under about half of it lies in a sphere of 15 atoms' volume. So small a cell can't hold a shallow, hydrogen-like state. A state with no unpaired electron is spin-restricted. Each method has its own state of each charge, which is the lowest that it found, except that one with a spread carrier has to be 0.7 eV lower to count, and one with a carrier trapped elsewhere 0.5 eV. Charges that weren't tried can be lower, as the film itself can trap further carriers. A bond is any contact within 0.45 Å of the covalent radii's sum that no third atom bridges at over 80°. Formation energies have the Fermi level at the method's own valence edge, and exchange atoms with bcc Nb and ω-Ti. They leave out what the glass itself gained, where undoing the defect shows a gain. If the Nb held all the change, its formal valence would be the charge plus 4.", "charges_tried": ["+1", "0", "−1"], "sites": 6, "levels": [{"charges": "+1/0", "above_valence_edge_in_hse06_ev": {"mean": 3.97, "standard_deviation": 0.17, "sites": 6}, "below_conduction_edge_in_hse06_ev": {"mean": 0.84, "standard_deviation": 0.16, "sites": 6}, "above_valence_edge_by_site_in_hse06_ev": [3.92, 4.27, 4.04, 3.95, 3.88, 3.76], "above_valence_edge_where_all_carriers_are_on_or_beside_the_defect_in_hse06_ev": {"mean": 3.99, "standard_deviation": 0.19, "sites": 5}, "above_valence_edge_in_r2scan_ev": {"mean": 3.16, "standard_deviation": 0.17, "sites": 6}, "notes_on_hse06": ["At 1 of the 6 sites a carrier lies mainly on the film's atoms beyond the defect's first neighbours at charge 0, in a trap that the film has anyway or that the defect made."]}, {"charges": "0/−1", "above_valence_edge_in_hse06_ev": {"mean": 4.07, "standard_deviation": 0.33, "sites": 6}, "below_conduction_edge_in_hse06_ev": {"mean": 0.73, "standard_deviation": 0.22, "sites": 6}, "above_valence_edge_by_site_in_hse06_ev": [4.11, 4.46, 3.58, 4.37, 4.12, 3.81], "above_valence_edge_where_all_carriers_are_on_or_beside_the_defect_in_hse06_ev": {"mean": 4.41, "standard_deviation": 0.07, "sites": 2}, "above_valence_edge_in_r2scan_ev": {"mean": 3.55, "standard_deviation": 0.1, "sites": 6}, "notes_on_hse06": ["At 3 of the 6 sites a carrier lies mainly on the film's atoms beyond the defect's first neighbours at charge −1, in a trap that the film has anyway or that the defect made.", "At 1 of the 6 sites a carrier lies mainly on the film's atoms beyond the defect's first neighbours at charge 0 and −1, in a trap that the film has anyway or that the defect made."]}, {"charges": "+1/−1", "above_valence_edge_in_hse06_ev": {"mean": 4.02, "standard_deviation": 0.22, "sites": 6}, "below_conduction_edge_in_hse06_ev": {"mean": 0.78, "standard_deviation": 0.13, "sites": 6}, "above_valence_edge_by_site_in_hse06_ev": [4.02, 4.37, 3.81, 4.16, 4.0, 3.79], "above_valence_edge_where_all_carriers_are_on_or_beside_the_defect_in_hse06_ev": {"mean": 4.26, "standard_deviation": 0.15, "sites": 2}, "above_valence_edge_in_r2scan_ev": {"mean": 3.35, "standard_deviation": 0.13, "sites": 6}, "notes_on_hse06": ["At 4 of the 6 sites a carrier lies mainly on the film's atoms beyond the defect's first neighbours at charge −1, in a trap that the film has anyway or that the defect made."]}], "vertical_levels": [{"from_charge": "0", "to_charge": "+1", "above_valence_edge_in_hse06_ev": {"mean": 2.74, "standard_deviation": 0.15, "sites": 5}, "below_conduction_edge_in_hse06_ev": {"mean": 2.03, "standard_deviation": 0.16, "sites": 5}, "above_valence_edge_by_site_in_hse06_ev": [2.76, 2.87, 2.88, 2.68, null, 2.51], "notes_on_hse06": ["At 1 of the 6 sites there is no value, as a carrier lay away from the defect, the orbital nearest the gap wasn't the defect's, the changed state wasn't found on it, or a calculation failed. The mean leaves such sites out."]}, {"from_charge": "−1", "to_charge": "0", "above_valence_edge_in_hse06_ev": {"mean": 3.28, "standard_deviation": 0.14, "sites": 2}, "below_conduction_edge_in_hse06_ev": {"mean": 1.62, "standard_deviation": 0.0, "sites": 2}, "above_valence_edge_by_site_in_hse06_ev": [null, 3.38, null, 3.18, null, null], "notes_on_hse06": ["At 4 of the 6 sites there is no value, as a carrier lay away from the defect, the orbital nearest the gap wasn't the defect's, the changed state wasn't found on it, or a calculation failed. The mean leaves such sites out."]}], "u_by_charge_in_hse06_ev": {"0": {"mean": 0.31, "standard_deviation": 0.16, "sites": 2}}, "states_in_hse06": [{"charge": "+1", "sites_where_it_is_the_lowest_of_the_charges_tried_somewhere_in_the_gap": 6, "sites_by_unpaired_electrons": {"0": 6}, "bonds_of_the_added_Nb": {"O": {"mean_number": 5.3, "mean_length_angstrom": 1.97}}, "formation_energy_in_r2scan_ev": {"mean": -1.1, "standard_deviation": 0.31, "sites": 6}}, {"charge": "0", "sites_by_where_its_carriers_lie": {"on or beside the defect": 5, "some trapped elsewhere in the film": 1}, "sites_where_it_is_the_lowest_of_the_charges_tried_somewhere_in_the_gap": 5, "sites_by_unpaired_electrons": {"1": 6}, "sites_by_element_with_most_spin": {"Nb": 4, "Ti": 2}, "the_guests_spin_and_bonds_are_of": "the 5 of these sites with no carrier elsewhere", "spin_on_the_added_Nb_where_the_state_has_unpaired_electrons": {"mean": 0.6, "standard_deviation": 0.13, "sites": 5}, "bonds_of_the_added_Nb": {"O": {"mean_number": 5.2, "mean_length_angstrom": 2.01}}, "formation_energy_in_r2scan_ev": {"mean": 2.06, "standard_deviation": 0.31, "sites": 6}}, {"charge": "−1", "sites_by_where_its_carriers_lie": {"some trapped elsewhere in the film": 4, "on or beside the defect": 2}, "sites_where_it_is_the_lowest_of_the_charges_tried_somewhere_in_the_gap": 6, "sites_by_unpaired_electrons": {"2": 4, "0": 2}, "sites_by_element_with_most_spin": {"Ti": 4}, "the_guests_spin_and_bonds_are_of": "the 2 of these sites with no carrier elsewhere", "bonds_of_the_added_Nb": {"O": {"mean_number": 5.0, "mean_length_angstrom": 2.01}}, "formation_energy_in_r2scan_ev": {"mean": 5.61, "standard_deviation": 0.36, "sites": 6}}], "film": {"cells": 6, "atoms_in_a_cell": {"O": 63, "Sr": 21, "Ti": 21}, "atoms_of_all_its_cells_by_number_of_bonds_in_r2scan": {"O": {"2": 2, "3": 56, "4": 251, "5": 65, "6": 4}, "Sr": {"4": 1, "5": 1, "6": 40, "7": 49, "8": 28, "9": 6, "11": 1}, "Ti": {"4": 16, "5": 76, "6": 34}}, "density_in_r2scan_rvv10_g_per_cm3": 4.22, "static_dielectric_constant_in_r2scan": 15.33, "electronic_dielectric_constant_in_r2scan": 3.77, "gap_in_hse06_ev": 4.81, "gap_in_r2scan_ev": 3.46, "cells_found_to_trap_one_hole_stably_with_nothing_added_in_hse06": "6 of 6", "level_of_that_hole_above_valence_edge_in_hse06_ev": {"mean": 0.97, "standard_deviation": 0.1, "sites": 6}, "cells_found_to_trap_one_electron_stably_with_nothing_added_in_hse06": "6 of 6", "level_of_that_electron_above_valence_edge_in_hse06_ev": {"mean": 4.03, "standard_deviation": 0.15, "sites": 6}}, "run_times": ["a batch of r²SCAN relaxations in our DFT code, 71 runs (105 atoms): 13 to 739 s each on 16 vCPUs (AMD EPYC, Intel Xeon).", "a batch of HSE06 relaxations in our DFT code, 31 runs (105 atoms): 50 to 850 s each on 16 vCPUs (AMD EPYC).", "a batch of HSE06 single points in our DFT code, 5 runs (105 atoms): 40 to 130 s each on 16 vCPUs (AMD EPYC)."]}